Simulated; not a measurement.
{"formula": "Ba4Bi3O10", "space_group": "I4/mmm", "property": "surface energy and work function", "of": {"face": "(1 0 5)", "termination": "half a plane of Ba2O, with O at 0.57 Å beneath it as cut"}, "method": {"name": "r²SCAN on a slab", "program": "dft", "known_error": "In our r²SCAN tests, work functions were 0.2 eV too low on average and up to 0.7 (37 faces of 16 crystals), and five elements' mean surface energies within 21% of measurement; compounds' are untested."}, "notes": ["The surface stress is rough: in our test on one face of a metal, it went from 0.8 to 1.9 N/m with the mesh and the thickness.", "The cut leaves half of one plane on each side, and a face that ends in a whole plane can have very different values.", "The cut breaks 21.7 Ba–O (2.54 to 3.12 Å) and 6.0 Bi–O (2.19 to 2.23 Å) bonds per nm², for the two new faces together.", "The slab is bare and stoichiometric. A learned potential (PET-OMat) chose its cut and starting positions, from which r²SCAN relaxed it, with its middle held. A reconstruction may have been missed, and no other thickness was tried.", "The values leave out spin–orbit coupling."], "caution": "Some of these results are doubtful; see the notes after them.", "structure": {"cell": {"a": 4.373, "c": 30.909}, "sites": [["Ba", "4e", 0, 0, 0.296], ["Ba", "4e", 0, 0, 0.4306], ["Bi", "2a", 0, 0, 0], ["Bi", "4e", 0, 0, 0.1427], ["O", "4c", 0, 0.5, 0], ["O", "4e", 0, 0, 0.0706], ["O", "4e", 0, 0, 0.2138], ["O", "8g", 0, 0.5, 0.1414]], "relaxed_in": "r²SCAN", "starting_structure": "a calculated one from the Alexandria database", "slab": {"atoms": 102, "thickness_A": 10.7, "surface_cell": {"a": 8.75, "b": 19.06, "gamma": 96.6}}}, "values": {"surface_energy_J_per_m2": 0.64, "work_function_eV": 3.12, "tensile_surface_stress_averaged_over_directions_N_per_m": 1.0, "outer_atoms_move_out_from_slab_middle_A": {"O": -0.49, "Ba": -0.41}}, "ground_state": {"method": "r²SCAN", "program": "dft", "energy_above_hull_meV_per_atom": 22, "magnetic_order": "none"}, "notes_on_the_results": {"notes": ["Relaxed in a learned potential, the crystal itself gains a little by distorting, which may have lowered this surface energy by up to 0.05 J/m².", "Another cut of this face gives 0.72 J/m².", "The remaining notes are on the crystal's structure and ground state.", "Another structure of this formula, one built by analogy with a form of Ba₄Sn₃O₁₀, in space group P-1, lies 22 meV per atom below the crystal.", "By the formula's charges, its Bi has a partly filled s shell, so in the real crystal those ions may split into two valences and open a gap. In our tests BaBiO₃, SrBiO₃ and BiO₂ were metals with one Bi site, but had gaps in lower forms with two."]}, "run_times": {"this_property": ["The learned potential PET-OMat, first guess at the structure, which DFT may not use (17 atoms): 8 s on 4 vCPUs (AMD EPYC).", "The learned potential PET-OMat, screening and relaxations of candidate slabs, 5 runs: from 92 s (at most 112 atoms, 1 face) to 8.3 min (at most 112 atoms, 13 faces) on 16 vCPUs (AMD EPYC), summing to 24 min.", "r²SCAN relaxation in a fixed cell, 5 runs (cell with vacuum): from 21 s (17 atoms, 81 k-points, 5 steps) to 9.0 min (51 atoms, 27 k-points, 10 steps) on 16 vCPUs, summing to 22 min.", "r²SCAN single point, 9 runs: from 15 s (17 atoms, 169 k-points, cell with vacuum) to 11 min (34 atoms, 494 k-points) on 16 vCPUs (Intel Xeon), summing to 44 min.", "Together these used 24 vCPU-hours.", "These runs were for 5 cuts of its faces together."]}}